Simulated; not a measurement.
{"material": "amorphous SiO₂/largely crystalline HfO₂ with an oxide layer of 50% Be and 50% P", "family": "dipole layers between amorphous silica and largely crystalline hafnia", "design": {"dopant": "Be", "codopant": "P", "share": 50}, "added_cations_1e14_per_cm2": {"Be": 3.63, "P": 3.63}, "method": "Learned potentials made this structure. NEP89 quenched the two films, and PET-MAD relaxed them, and then, with every mass set to 25 u, melted the middle of the stack at 5000 K, held it at 3200 K for 4.5 ps, cooled it to 1400 K in 9 ps and then to 100 K, and relaxed it. r²SCAN at 500 eV (PAW, Γ point, dipole correction) then relaxed it for up to 12 steps, towards 0.12 eV/Å. Atoms tagged 0 stayed where the potentials put them, and those tagged 2 moved as one body. The undoped stacks' and crystalline oxides' values were calculated beforehand in the DFT code, with the same PAW files. A threshold shift is the vacuum step of a blank, which is the same stack with a layer of HfO₂, less this stack's. In trials with P alone, no chain of bonds joined the silica to the hafnia in 3 of 16 cells. The shift of such a cell is that of two separate faces with the oxide between them, and not of a bonded gate stack.", "check_against_measurements": "This method missed its check: for six elements, differences between mean shifts were 0.32 V off, where 0.25 was allowed and predicting no change gives 0.44. That supports a large change's direction, and not its size. The other quantities are unchecked. No measured shift was compared for Be. No measured shift was compared for P.", "limits": "There is no silicon channel, gate metal or fixed charge, and the layer was put at the interface by hand. The potentials have no explicit long-range electrostatics. PET-MAD's energies favour large dipoles more than r²SCAN's do, so it probably exaggerates differences between layers. The slab's free faces can set its gap. The melt's height is fixed by an assumed volume for each oxide, which the added thickness mostly repeats.", "note": "This is one small glass. Its step scatters from glass to glass by 0.6 to 1.2 V, depending on the layer, so only the mean of many is a prediction. A state's shares are as the DFT code divides it among the atoms, and another division would give other shares.", "zero_of_the_shifts": "The blank only adds HfO₂ to HfO₂, which should shift nothing, yet its vacuum step lies 0.26 ± 0.05 V from that of the stack with no layer, for an unknown cause. So the zero of these shifts is unsure by about that much, and those from the blank were mostly more negative than the measured ones. This layer's mean shift is negative from the blank and positive from the stack with no layer, so the calculation doesn't show which way it moves a threshold.", "threshold_shift_of_all_cells_V": {"mean": -0.254, "standard_error": 0.106, "cells": 126, "mean_from_the_stack_with_no_layer": 0.026}, "r2SCAN": {"vacuum_step_hafnia_less_silica_eV": 1.687, "slab_gap_eV": 2.462, "highest_filled_state_shares": {"O": 0.96, "Si": 0.0, "Hf": 0.04, "Be": 0.0, "P": 0.0}, "lowest_empty_state_shares": {"O": 0.66, "Si": 0.33, "Hf": 0.0, "Be": 0.01, "P": 0.0}, "threshold_shift_V": -3.236, "largest_force_left_eV_per_angstrom": 0.095, "dopants": {"Be": {"effective_coordination_number": 2.78, "oxygen_bond_angstrom": 1.554, "share_of_its_oxygens_on_Si": 0.3, "share_of_its_oxygens_on_Hf": 0.8}, "P": {"effective_coordination_number": 3.9, "oxygen_bond_angstrom": 1.533, "share_of_its_oxygens_on_Si": 0.2, "share_of_its_oxygens_on_Hf": 0.73}}, "Si_O_Si_bridges": 44, "oxygens_on_one_Si": 8, "O_O_bonds": 0}, "structure_from_the_learned_potentials": {"cell_angstrom": [10.5, 10.5, 29.0], "elements": "O O Si O O O O O O O Si O O O Si Si O O Si Si O O Si Si O O Si O Si Si O Si Si Si Si Si O Si Si O Si O Si O O O O O Si O O O O O O Si O O O O O O O Si O O Si O O O O O Hf O O Hf O O O O O Hf Hf Hf O Hf O O O O Hf O O O Hf O O Hf Hf O O O O O O O Hf O O O Hf Hf Hf O O O O O O O O Hf O O O Hf Hf Hf O Hf O Hf O O Hf O O O O Hf Hf Hf O O Be O O P O Be Be O P O Be O P P O O O O O O O O", "tags": "0101110100101101000010010111110001110000000001010000111101111101111110002112122122111122222122111122112112122111211221212211211212222112112212211111111111111111111111", "positions_angstrom": [[8.918, 8.432, 8.365], [4.223, 1.926, 14.048], [9.775, 1.052, 7.131], [8.039, 10.162, 10.08], [9.697, 8.255, 10.913], [5.769, 0.499, 11.027], [4.837, 8.443, 7.963], [9.371, 3.604, 15.609], [6.283, 1.078, 8.579], [0.777, 1.049, 6.544], [5.877, 7.257, 11.182], [5.702, 6.305, 5.534], [1.069, 9.742, 10.052], [4.9, 6.701, 9.986], [7.134, 6.383, 6.407], [3.429, 1.816, 12.632], [3.78, 4.45, 5.28], [2.109, 9.531, 5.419], [1.842, 8.138, 6.26], [5.511, 2.351, 7.933], [8.361, 6.426, 13.774], [2.535, 3.349, 7.233], [4.111, 5.93, 5.93], [7.744, 3.868, 10.299], [6.579, 3.515, 7.71], [1.953, 2.434, 12.704], [0.656, 0.836, 9.82], [6.174, 4.19, 10.235], [0.8, 8.26, 10.749], [8.464, 8.618, 9.91], [4.159, 5.885, 7.554], [8.142, 3.76, 7.432], [2.794, 3.078, 8.802], [0.502, 2.801, 12.06], [1.651, 5.304, 10.707], [8.705, 3.083, 14.263], [8.94, 2.442, 6.832], [2.239, 0.499, 6.117], [9.228, 8.556, 6.774], [8.087, 7.658, 6.005], [5.133, 6.892, 8.397], [8.111, 5.044, 6.407], [3.501, 2.99, 5.969], [4.367, 2.756, 9.002], [4.866, 2.257, 6.459], [0.12, 1.49, 11.183], [2.849, 6.98, 5.611], [8.344, 4.829, 11.462], [3.508, 9.333, 8.292], [3.264, 0.193, 7.398], [6.653, 6.576, 7.949], [2.259, 8.384, 7.829], [7.23, 7.729, 10.424], [1.163, 6.758, 10.095], [0.593, 4.167, 11.164], [4.532, 9.965, 11.201], [0.204, 7.961, 6.317], [2.62, 4.449, 9.69], [7.758, 2.227, 10.56], [6.227, 6.158, 12.307], [5.084, 8.561, 11.79], [4.416, 2.946, 11.907], [8.663, 4.085, 8.943], [7.014, 0.882, 10.059], [3.712, 9.722, 9.828], [7.442, 3.951, 13.67], [7.601, 5.394, 12.83], [1.92, 1.822, 9.364], [9.885, 2.994, 13.161], [9.102, 10.183, 6.522], [2.8, 1.732, 5.186], [9.939, 0.973, 8.751], [10.286, 8.021, 23.387], [1.803, 4.604, 15.29], [8.905, 10.19, 19.978], [6.785, 2.773, 23.39], [0.018, 10.102, 17.519], [1.538, 4.066, 23.761], [3.285, 1.298, 22.0], [0.552, 2.006, 17.29], [10.284, 9.272, 21.804], [3.285, 2.772, 23.387], [3.119, 9.624, 19.523], [3.581, 5.326, 15.453], [3.824, 0.035, 17.878], [6.219, 8.694, 19.924], [8.536, 1.627, 23.814], [3.285, 6.549, 22.002], [6.786, 6.548, 22.001], [8.534, 9.316, 23.762], [8.536, 5.436, 22.289], [8.816, 7.678, 16.709], [10.286, 6.55, 21.998], [1.534, 1.625, 23.812], [8.697, 9.335, 18.168], [8.772, 9.519, 14.254], [2.872, 7.019, 14.191], [0.574, 3.966, 16.652], [3.286, 8.022, 23.389], [5.035, 1.626, 23.813], [6.711, 9.884, 18.416], [7.636, 7.703, 19.097], [10.285, 1.299, 22.001], [1.356, 10.221, 20.166], [8.102, 1.502, 14.371], [5.036, 6.876, 23.814], [6.774, 4.315, 19.598], [6.784, 9.271, 21.805], [10.284, 4.023, 21.807], [10.18, 8.05, 19.212], [2.565, 8.517, 16.185], [4.051, 0.804, 15.891], [6.787, 8.021, 23.388], [1.855, 6.35, 19.812], [4.347, 4.569, 17.365], [5.031, 4.067, 23.762], [8.532, 4.068, 23.764], [8.477, 5.27, 20.169], [6.786, 1.299, 22.002], [7.356, 5.099, 17.883], [8.538, 6.875, 23.814], [5.035, 0.186, 22.289], [4.007, 9.457, 15.244], [3.121, 2.585, 16.545], [3.285, 4.022, 21.804], [3.555, 6.192, 18.869], [5.684, 1.139, 18.52], [1.534, 0.186, 22.286], [4.992, 10.46, 20.197], [5.035, 5.436, 22.289], [5.034, 9.316, 23.762], [8.534, 0.187, 22.289], [6.785, 4.021, 21.806], [0.804, 8.283, 15.401], [8.85, 6.223, 18.4], [1.533, 9.316, 23.76], [4.141, 2.572, 18.904], [5.029, 5.336, 20.01], [3.285, 9.27, 21.804], [10.285, 2.772, 23.39], [9.521, 7.669, 14.865], [1.534, 5.436, 22.289], [1.534, 6.876, 23.814], [4.436, 7.924, 19.511], [4.966, 3.451, 10.57], [6.936, 2.428, 19.238], [1.686, 8.195, 12.168], [1.819, 6.882, 13.087], [0.426, 6.529, 13.515], [4.917, 3.304, 13.534], [10.341, 9.442, 20.232], [10.252, 0.765, 15.264], [3.446, 3.36, 17.823], [3.577, 6.838, 16.813], [1.085, 7.467, 19.06], [3.462, 0.3, 12.098], [0.593, 0.656, 16.635], [8.74, 0.291, 15.106], [2.157, 8.332, 18.242], [8.162, 0.054, 16.456], [1.942, 0.204, 16.1], [2.17, 4.096, 18.264], [4.824, 4.576, 14.232], [2.416, 5.785, 12.101], [5.729, 1.429, 16.584], [10.499, 5.548, 17.549]]}, "structure_after_r2SCAN": {"cell_angstrom": [10.5, 10.5, 29.0], "elements": "O O Si O O O O O O O Si O O O Si Si O O Si Si O O Si Si O O Si O Si Si O Si Si Si Si Si O Si Si O Si O Si O O O O O Si O O O O O O Si O O O O O O O Si O O Si O O O O O Hf O O Hf O O O O O Hf Hf Hf O Hf O O O O Hf O O O Hf O O Hf Hf O O O O O O O Hf O O O Hf Hf Hf O O O O O O O O Hf O O O Hf Hf Hf O Hf O Hf O O Hf O O O O Hf Hf Hf O O Be O O P O Be Be O P O Be O P P O O O O O O O O", "tags": "0101110100101101000010010111110001110000000001010000111101111101111110002112122122111122222122111122112112122111211221212211211212222112112212211111111111111111111111", "positions_angstrom": [[8.918, 8.432, 8.365], [4.124, 2.086, 14.006], [9.775, 1.052, 7.131], [8.033, 10.222, 10.06], [9.646, 8.282, 10.883], [5.743, 0.547, 11.031], [4.837, 8.443, 7.963], [9.27, 3.724, 15.454], [6.283, 1.078, 8.579], [0.777, 1.049, 6.544], [5.797, 7.351, 11.166], [5.702, 6.305, 5.534], [1.038, 9.732, 9.955], [4.841, 6.747, 9.973], [7.134, 6.383, 6.407], [3.36, 1.945, 12.592], [3.78, 4.45, 5.28], [2.109, 9.531, 5.419], [1.842, 8.138, 6.26], [5.511, 2.351, 7.933], [8.265, 6.529, 13.703], [2.535, 3.349, 7.233], [4.111, 5.93, 5.93], [7.715, 3.928, 10.291], [6.579, 3.515, 7.71], [1.877, 2.553, 12.66], [0.659, 0.833, 9.811], [6.15, 4.253, 10.166], [0.744, 8.258, 10.664], [8.418, 8.668, 9.897], [4.159, 5.885, 7.554], [8.142, 3.76, 7.432], [2.794, 3.078, 8.802], [0.425, 2.837, 11.994], [1.577, 5.315, 10.643], [8.586, 3.167, 14.144], [8.94, 2.442, 6.832], [2.239, 0.499, 6.117], [9.228, 8.556, 6.774], [8.087, 7.658, 6.005], [5.133, 6.892, 8.397], [8.111, 5.044, 6.407], [3.501, 2.99, 5.969], [4.367, 2.756, 9.002], [4.866, 2.257, 6.459], [0.118, 1.465, 11.174], [2.849, 6.98, 5.611], [8.297, 4.954, 11.398], [3.508, 9.333, 8.292], [3.264, 0.193, 7.398], [6.653, 6.576, 7.949], [2.259, 8.384, 7.829], [7.133, 7.835, 10.373], [1.074, 6.753, 9.997], [0.513, 4.159, 11.029], [4.476, 10.051, 11.206], [0.204, 7.961, 6.317], [2.6, 4.46, 9.66], [7.717, 2.287, 10.568], [6.152, 6.233, 12.247], [5.0, 8.636, 11.787], [4.343, 3.06, 11.851], [8.663, 4.085, 8.943], [6.992, 0.928, 10.08], [3.698, 9.771, 9.809], [7.325, 4.038, 13.548], [7.526, 5.489, 12.771], [1.921, 1.82, 9.348], [9.748, 3.057, 13.015], [9.102, 10.183, 6.522], [2.8, 1.732, 5.186], [9.939, 0.973, 8.751], [10.029, 8.292, 23.272], [1.68, 4.832, 15.23], [8.678, 10.432, 19.826], [6.528, 3.044, 23.275], [-0.206, 10.272, 17.367], [1.281, 4.338, 23.647], [3.028, 1.569, 21.885], [0.348, 2.188, 17.161], [10.027, 9.544, 21.689], [3.029, 3.043, 23.273], [2.885, 9.869, 19.452], [3.465, 5.527, 15.397], [3.608, 0.276, 17.791], [5.999, 8.931, 19.824], [8.279, 1.899, 23.699], [3.028, 6.82, 21.887], [6.53, 6.819, 21.887], [8.277, 9.588, 23.647], [8.279, 5.707, 22.174], [8.634, 7.877, 16.571], [10.03, 6.822, 21.883], [1.278, 1.897, 23.697], [8.463, 9.554, 18.051], [8.64, 9.642, 14.106], [2.788, 7.145, 14.059], [0.429, 4.166, 16.567], [3.029, 8.293, 23.274], [4.778, 1.897, 23.698], [6.488, 10.129, 18.316], [7.385, 7.932, 18.939], [10.028, 1.57, 21.886], [1.107, 10.448, 20.032], [7.932, 1.614, 14.196], [4.779, 7.147, 23.699], [6.537, 4.556, 19.5], [6.528, 9.543, 21.69], [10.028, 4.294, 21.692], [9.937, 8.28, 19.093], [2.394, 8.74, 16.113], [3.874, 1.003, 15.875], [6.53, 8.292, 23.274], [1.61, 6.607, 19.688], [4.153, 4.782, 17.299], [4.774, 4.338, 23.647], [8.275, 4.339, 23.649], [8.227, 5.523, 20.048], [6.529, 1.57, 21.887], [7.109, 5.325, 17.762], [8.281, 7.147, 23.699], [4.778, 0.457, 22.174], [3.836, 9.671, 15.157], [2.92, 2.796, 16.482], [3.028, 4.293, 21.689], [3.33, 6.443, 18.789], [5.508, 1.391, 18.466], [1.277, 0.457, 22.172], [4.762, 10.704, 20.086], [4.778, 5.707, 22.174], [4.778, 9.587, 23.647], [8.277, 0.458, 22.174], [6.528, 4.292, 21.691], [0.675, 8.423, 15.26], [8.604, 6.437, 18.286], [1.277, 9.588, 23.645], [3.945, 2.812, 18.841], [4.792, 5.595, 19.902], [3.029, 9.542, 21.69], [10.029, 3.043, 23.275], [9.386, 7.811, 14.788], [1.278, 5.708, 22.174], [1.277, 7.147, 23.699], [4.214, 8.179, 19.393], [4.935, 3.552, 10.552], [6.776, 2.675, 19.132], [1.663, 8.237, 12.033], [1.728, 6.949, 12.994], [0.322, 6.635, 13.378], [4.816, 3.456, 13.538], [10.099, 9.691, 20.124], [10.057, 0.925, 15.131], [3.246, 3.583, 17.756], [3.409, 7.068, 16.721], [0.846, 7.728, 18.948], [3.398, 0.428, 12.043], [0.386, 0.837, 16.514], [8.563, 0.412, 14.958], [1.934, 8.578, 18.133], [7.932, 0.195, 16.284], [1.74, 0.404, 15.974], [1.964, 4.317, 18.184], [4.705, 4.752, 14.168], [2.312, 5.81, 12.031], [5.545, 1.678, 16.525], [10.24, 5.732, 17.382]]}, "run_times": ["melt and quench of 2 cells with the learned potential PET-MAD, 64 runs (166 atoms): 2,256 to 5,092 s each on 4 vCPUs (AMD EPYC, Intel Xeon).", "r²SCAN relaxation, 126 runs (166 atoms): 120 to 810 s each on 16 vCPUs (AMD EPYC, Intel Xeon).", "HSE06 single point, 4 runs (166 atoms): 592 to 668 s each on 16 vCPUs (AMD EPYC, Intel Xeon)."]}